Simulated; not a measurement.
{"formula": "V4Cr2Ga", "space_group": "R-3m", "property": "magnetic ordering temperature, exchange couplings and magnons", "method": {"name": "r²SCAN linear response, with a classical Monte Carlo", "program": "The DFT code and UppASD 6.0.2"}, "notes": ["These values belong to the calculated collinear order, which may well not be the real one, and another order would have others.", "The spins are turned slightly, with all the electrons free to relax, and the energy is mapped on E = −Σ J e·e over pairs of unit vectors, so a positive J favours parallel spins.", "The model leaves out anisotropy, which can hold a collinear order against a small gain.", "The Curie–Weiss temperature is much rougher than an ordering temperature, and can have the wrong sign where couplings compete.", "A coupling's neighbours are the number of such pairs that an atom of its first site has, on average.", "An element's sites are numbered as they come in the structure.", "The remaining notes are on the crystal's structure and ground state.", "r²SCAN puts the magnetic metals Cr, Fe and Co too low in energy beside many of their compounds, so one that has been made can seem unstable, most of all where that element is among its competing phases.", "r²SCAN can give a metal moments that are too large, or that the real one lacks, and can choose the wrong order."], "caution": "Some of these results are doubtful; see the notes after them.", "structure": {"cell": {"a": 4.262, "c": 18.062}, "sites": [["V", "6c", 0, 0, 0.2844], ["V", "6c", 0, 0, 0.4262], ["Cr", "6c", 0, 0, 0.1449], ["Ga", "3a", 0, 0, 0]], "relaxed_in": "r²SCAN", "starting_structure": "a calculated one from the Alexandria database"}, "values": {"neel_temperature_K": null, "mean_field_temperature_K": null, "curie_weiss_temperature_K": -2850, "model_keeps_the_order": false, "magnon_bandwidth_meV": null, "mean_spins_with_what_they_induce_μB": {"V1": 1.45, "V2": 1.44, "Cr": 2.39}, "chief_couplings": [{"pair": "V1–Cr", "distance_Å": 2.52, "neighbours": 1, "spins": "opposed", "J_meV": -100.1}, {"pair": "V1–Cr", "distance_Å": 3.01, "neighbours": 3, "spins": "parallel", "J_meV": -15.5}, {"pair": "V1–V2", "distance_Å": 2.56, "neighbours": 1, "spins": "parallel", "J_meV": -36.7}, {"pair": "V1–V2", "distance_Å": 2.59, "neighbours": 3, "spins": "opposed", "J_meV": -1.7}, {"pair": "Cr–Cr", "distance_Å": 2.58, "neighbours": 3, "spins": "opposed", "J_meV": -149.2}, {"pair": "Cr–Cr", "distance_Å": 4.26, "neighbours": 6, "spins": "parallel", "J_meV": -23.3}, {"pair": "V2–Cr", "distance_Å": 2.63, "neighbours": 3, "spins": "opposed", "J_meV": -101.5}, {"pair": "V2–Cr", "distance_Å": 3.01, "neighbours": 3, "spins": "parallel", "J_meV": -23.6}, {"pair": "V2–V2", "distance_Å": 2.66, "neighbours": 1, "spins": "opposed", "J_meV": -22.0}, {"pair": "V1–V1", "distance_Å": 3.03, "neighbours": 3, "spins": "opposed", "J_meV": -34.6}]}, "ground_state": {"method": "r²SCAN", "program": "dft", "energy_above_hull_meV_per_atom": 127, "magnetic_order": "antiferromagnetic"}, "notes_on_the_results": {"notes": ["The state that began with all its spins parallel has lost its moments, and lies 31 meV per spin above this order in r²SCAN, which is far less than parallel spins do in the model. So its spins don't follow the model, and none of these values can be relied on.", "In this calculation it is a metal.", "All of one atom's couplings add up to: V1 +152, V2 +232, Cr +628 meV. In such a sum each counts as positive where it favours this order. The model fades them out between 12 and 24 Å, and each sum is of the faded ones, though the chief couplings are given whole. In the model, parallel spins lie 455 meV per spin above this order, with the structure held.", "Cooled in UppASD, the model ends in a spiral or canted state, 9.1 meV per spin below this order. That gain is 5.1% of the cooled state's energy. In that state the V1–Cr pairs at 2.52 Å that are opposed in this order have a mean cosine of −0.52, and the V1–V2 pairs at 2.56 Å that are parallel in this order have a mean cosine of −0.49.", "In a classical Monte Carlo (UppASD) the cooled state orders at 817 K, against 1840 K in mean field. Since that state isn't the collinear order that was calculated, neither of its temperatures is given as a value. Couplings from small turns may not hold so far from the calculated order, so they suggest only that turning some spins would lower it.", "The response is on a k-mesh of 1,323 points, with a smearing of 0.1 eV.", "A metal's distant couplings converge slowly. In our test on 142 metals of up to 16 atoms, by the force theorem, a k-mesh 1.5 times as fine, with the couplings faded out by 36 Å, changed the mean-field temperature by a median 1%. It changed those stiffnesses and magnon speeds that we would give as values by a median 3%, and one in ten by over 14%, and it reversed the order's stability against small turns in 9 of the metals."]}, "run_times": {"this_property": ["r²SCAN single point (7 atoms, 196 k-points, spin-polarised, light settings): 26 s on 4 vCPUs (Intel Xeon).", "r²SCAN single point with exchange couplings (7 atoms, 1,323 k-points, spin-polarised): 14 min on 8 vCPUs (Intel Xeon).", "UppASD, classical Heisenberg Monte Carlo temperature scan with the model's ground state (6 spins and 11,002 couplings per cell, supercells of some thousands of spins): 18 min on 4 vCPUs (AMD EPYC).", "Together these used 3.0 vCPU-hours."]}}